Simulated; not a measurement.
{"formula": "LaSiTe3", "space_group": "P2_1/c", "property": "large polarons", "method": {"name": "r²SCAN+rVV10, by Fröhlich's model and Feynman's solution of it, from the band masses, the Born charges and the vibrations at Γ, with the response to a field in r²SCAN", "program": "dft", "known_error": "In our tests on six simple semiconductors and halides, the electrons' coupling lay within 20% of the value that follows from measurements in five (listed by Devreese, arXiv:cond-mat/0004497) and was half of it in CuCl (whose measured phonon we took from memory), and holes, edges of d or f bands and compounds of Pb, Bi or Po weren't tested."}, "notes": ["Spin–orbit coupling is left out. Where an edge is made of the levels of Te, other than s levels, it can change that carrier's mass severalfold, and the other values change with the mass.", "Masses are in electron masses, at the polar phonons' energy from each band edge, and α is the Fröhlich coupling. The model leaves out short-range forces, which can trap a carrier whatever its α.", "Here k is in the reciprocal vectors of the cell that is given.", "The remaining notes are on the crystal's structure and ground state.", "The gap in r²SCAN+rVV10 is typically 20 to 30% too narrow, by our tests.", "With spin–orbit coupling a gap in r²SCAN+rVV10 is usually too narrow, so it needn't be nearer the real one than the gap without."], "structure": {"cell": {"a": 7.375, "b": 8.463, "c": 12.472, "beta": 124.43}, "sites": [["La", "4e", 0.2092, 0.1228, 0.2505], ["Si", "4e", 0.1337, 0.5936, 0.0623], ["Te", "4e", 0.09, 0.1828, 0.9389], ["Te", "4e", 0.2887, 0.6892, 0.9397], ["Te", "4e", 0.4122, 0.0266, 0.777]], "relaxed_in": "r²SCAN+rVV10", "starting_structure": "a calculated one from the Alexandria database"}, "values": {"electron_frohlich_coupling": 1.14, "electron_polaron_binding_meV": 20, "electron_polaron_mass_m_e": 1.0, "hole_frohlich_coupling": 1.18, "hole_polaron_binding_meV": 21, "hole_polaron_mass_m_e": 0.99, "mean_longitudinal_polar_phonon_meV": 17}, "ground_state": {"method": "r²SCAN+rVV10", "program": "dft", "energy_above_hull_meV_per_atom": 1, "magnetic_order": "none"}, "notes_on_the_results": {"notes": ["ε∞ is 9.36 and ε₀ is 15.4, and 1/ε∞ − 1/ε₀, as a mean over directions, is 0.0418. The longitudinal polar modes that screen most lie between 12 and 29 meV.", "Electrons, at the zone-boundary point k = (0.5, 0, 0): the conductivity mass is 0.81, and α uses ⟨√m⟩² = 0.92. Summed over the polar modes, α is 1.14, and with a mean phonon of 17 meV the length √(ħ/2mω) is 15.5 Å. The polaron is bound by 20.0 meV, and its mass is 1.0. With the band's anisotropy, the coupling is taken to add to the polaron's mass as α = 1.37 would in a round band. By direction and band, the masses run from about 0.43 to 2.1 or more, so one mass stands for them only roughly.", "Holes, at a point near k = (0, 0.08, 0): the conductivity mass is 0.76, and α uses ⟨√m⟩² = 0.93. Summed over the polar modes, α is 1.18, and with a mean phonon of 17 meV the length √(ħ/2mω) is 15.4 Å. The polaron is bound by 20.5 meV, and its mass is 0.99. With the band's anisotropy, the coupling is taken to add to the polaron's mass as α = 1.46 would in a round band. By direction and band, the masses run from about 0.35 to 3.3 or more, so one mass stands for them only roughly."]}, "run_times": {"this_property": ["r²SCAN+rVV10 finite-difference Γ-point phonons with their ground state (20 atoms, 24 k-points): 13 s on one H100 GPU.", "r²SCAN DFPT permittivity and Born charges with their ground state (20 atoms, 24 k-points, further k-points of its own for the field's response): 6 s on one H100 GPU.", "r²SCAN+rVV10 single point with band energies, 3 runs (20 atoms, 18 k-points): from 9 s (bands at 6 k-points) to 57 s (bands at 105 k-points) on 16 vCPUs (Intel Xeon), summing to 2.0 min.", "r²SCAN+rVV10 single point with band energies (20 atoms, 18 k-points, bands at 1 k-point): 25 s on 4 vCPUs (Intel Xeon).", "Together these used 34 vCPU-minutes and 19 s of an H100."]}}